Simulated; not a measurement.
{"title": "HF breaking the last Si–Ge back bond of (*Ge)Si(OH)₃, on Ge(111), with one H on each top Ge atom", "sort": "cleavage of the last back bond", "process": "chemical etching, by neutral molecules or atoms in a vacuum, with no ions, light or solvent", "equation": "(*Ge)Si(OH)₃ + HF(g) → *GeH + SiF(OH)₃(g)", "notation": "A star marks an atom that is bound to the rest of the solid, a dot a dangling bond, and (g) one molecule or atom in the gas.", "surface": "Ge(111), with one H on each top Ge atom. In place of one H, a further Si atom with OH, OH and OH was bound to the surface.", "molecules": ["HF, hydrogen fluoride"], "series": [{"series": "A molecule breaks one of a surface atom's bonds (the proton's relay: none; the surface: Ge(111), with one H on each top Ge atom; the site: 1; the bond: to *Ge (a back bond); the atom's end groups: (OH)₃; the atom's bonds to the solid: 1; the added atom: Si)", "what_changes": "the etchant", "here": "HF"}, {"series": "A molecule breaks one of a surface atom's bonds (the etchant: HF; the surface: Ge(111), with one H on each top Ge atom; the site: 1; the bond: to *Ge (a back bond); the atom's end groups: (OH)₃; the atom's bonds to the solid: 1; the added atom: Si)", "what_changes": "the proton's relay", "here": "none"}, {"series": "A molecule breaks one of a surface atom's bonds (the etchant: HF; the proton's relay: none; the surface: Ge(111), with one H on each top Ge atom; the site: 1; the bond: to *Ge (a back bond); the atom's bonds to the solid: 1; the added atom: Si)", "what_changes": "the atom's end groups", "here": "(OH)₃"}], "method": {"slab": "The slab was cut from the bulk crystal, with 3 bilayers and an H-capped back. The lowest bilayer and its H are held. For this record DFT relaxed all but the 27 held atoms of the slab's 78 (Ge₅₄SiH₂₀O₃), in a periodic cell of 12.00 by 12.00 Å at 120° (1.25 nm²) that is 27.5 Å high. The cell's sides and the held atoms' places were set beforehand, with our DFT code, another plane-wave PAW code.", "dft": "Plane-wave PAW DFT in VASP 6.6.1, with a cutoff of 500 eV, a 2×2 mesh of k-points shifted from Γ by 0.5 and 0.5 of a step, Gaussian smearing of 0.01 eV and a dipole correction. Each gas is one molecule in a box, at the same cutoff. The PAW datasets are VASP's F_GW_new, Ge_GW, Ge_d, H_GW, O_GW_new and Si, whose projectors are applied in real space on slabs. Of an element's two, the one with the d shell as valence is for its atoms in the bonds that the search named, those that leave, those bound to N, O or F before the step, and a gas's. Structures were converged on r²SCAN+rVV10's own forces, to 0.045 eV/Å unless a doubt says otherwise, by our optimiser, in which a learned potential only chooses the next point. Each energy is then a single point from a fresh start, with its total moment held at a whole number. Where a closed shell on a slab had orbitals that polarise easily, or a narrow gap, a start with opposed moments was tried too, and a triplet if that won, if the gap was narrow or, in r²SCAN+rVV10, if one atom had filled and empty levels close together. A molecule with a small gap was tried at other total moments. Other methods began from r²SCAN+rVV10's moments, and on a slab kept an open shell's total. The lowest state is given, and that search can miss a lower one. The values in HSE06-D3(BJ), rev-vdW-DF2 and RPBE are such single points on r²SCAN+rVV10's structures, and not those methods' own minima or saddles. RPBE has no dispersion term, so can put a state that dispersion binds, as it does a large adsorbed molecule, far too high. Short launches in RPBE start each run, seed its spins, and print the charges of r²SCAN+rVV10's orbitals, which they then hold still. Their energies and forces, of which VASP can warn, aren't used. HSE06's exact exchange is on VASP's coarser grid (PRECFOCK = Fast), which by an estimate puts about 1% of such cases off by 0.02 to 0.05 eV, or over 10% of a small value.", "search": "Paths were searched with the potential PET-MAD (PET-MAD-S 1.6, learned from r²SCAN without spin), with D3(BJ) added. From 1 choice of reacting atoms it relaxed 142 poses with the bonds half made, tried to climb from 17 of them to saddles, and drove the bonds from 10 other starts, and found 25 paths, repeats included. 3 of the lowest paths were then tried in DFT. The record gives one that runs downhill from the gas if there is one, and otherwise the lowest, preferring those without side reactions. Each saddle has a negative curvature in DFT, and was followed down on both sides. A lower path, or another reaction altogether, may exist. Any barrier between the gas and the path's start wasn't searched for in DFT. Beside those counts, a second search from 40 new starts, with another learned potential, offered DFT one further path. The lowest product was also sought by a second search, from new starts.", "clusters": "A value “on a cluster” is the slab's in HSE06-D3(BJ), plus the named method's less HSE06-D3(BJ)'s on H13FGe4O3Si, which is cut from each structure around the reacting atoms, with H on its 9 cut bonds. A gas is its own cluster. Those runs are PySCF's, all-electron and scalar-relativistic (X2C), with density fitting and no counterpoise correction. The functionals are in x2c-TZVPPall with added diffuse functions, and the VV10 and rVV10 terms are evaluated on densities that were converged without them. Whatever the cluster leaves out, such as most of a molecule's binding by dispersion, stays the hybrid's. As a test of the cut, the change from r²SCAN+rVV10 to HSE06-D3(BJ) in the barrier differs by 0.00 eV between cluster and slab, or 0% of that value. In six steps of deposition, ωB97M-V's values on a cluster lay a mean 0.07 eV (6%) from its values on the whole slab in our DFT code, mostly binding more, and 0.19 eV (25%) for one adsorption.", "zero_point_terms": "They are harmonic, from the vibrations of 13 atoms at and around the reacting bonds, with all the others held. DFT's are from central differences of 0.03 Å, which soften the turning of an X–H, so that a free H₂'s or HF's reads up to about 200i cm⁻¹. "}, "known_errors": ["Where 17 saddles from the same search were set against experiments, mostly for small molecules on silicon and metals, r²SCAN+rVV10's energy from the gas was off by 0.38 eV on average (70% of their mean size), and too low in 16. Against seven measured activation energies of eliminations from silanes, halodisilanes and germanes in the gas, r²SCAN+rVV10 with zero-point terms was off by 0.18 eV on average (8%), and missed our mark on the changes between like reactions (0.28 eV off, or about 100% of their mean size). On those molecules ωB97M-V (7%) and CCSD(T) (5%) met our marks. The highest step of one atom's removal didn't predict the measured activation energies of eight whole etches of Si and SiO₂, and missed our mark. Three of those, all by halogens or their atoms, had a stage for which no path to a stable product was found, and the other five were off by 0.8 eV on average (about 80%). These checks, and any counts of repeated searches, are from calculations in our DFT code, another code. The quickest 26 of 28 steps that were searched afresh in both codes had the same sort of outcome, though in one a search found only a part of the path. Their r²SCAN+rVV10 barriers and other energies differed by a mean 0.018 eV (under 2%), and by at most 0.05 eV but for two reaction energies (0.13 and 0.28 eV), whose searches probably found different products. The other 2 weren't compared.", "In a random 44 steps with a whole barrier, a harder search from another seed moved that by a mean 0.04 eV (3%), and lowered no highest saddle by over 0.05 eV, but in two it found only a barrier 0.3 or 0.5 eV (5 or 48%) higher. Of eight with a partial or stray path, it lowered one by 1.05 eV (75% of those barriers' mean). Of 11 with no barrier, it gave a saddle in one. ", "Energies are electronic ones, extrapolated to no smearing, with no zero-point, thermal or entropy terms and no spin–orbit coupling. They hold for this slab and coverage, and the slab's size wasn't varied for this case."], "reacting_bonds": {"mechanism_searched": "The reacting Si atom gains F, and the Ge atom from which it parts gains H.", "site_and_mechanism": "directly", "bonds_to_form": ["Si72–F79", "Ge46–H80"], "bonds_to_break": ["F79–H80", "Si72–Ge46"]}, "outcome": "One saddle was found on the path.", "values": [{"quantity": "barrier"}, {"quantity": "saddle's energy from the gas"}, {"quantity": "reverse barrier"}, {"quantity": "adsorption energy", "definition": "The energy of the adsorbed complex less that of the reactants apart. It's negative where the gas binds, before it reacts. Only places near the reacting sites were searched.", "eV": {"r²SCAN+rVV10": -0.54, "HSE06-D3(BJ)": -0.49, "rev-vdW-DF2": -0.5, "RPBE": -0.25, "ωB97M-V on a cluster": -0.48}, "agreement": "The slab's 3 methods with dispersion agree on the sign, and span 0.05 eV, or 9% of r²SCAN+rVV10's value. RPBE, without dispersion, has the same sign as r²SCAN+rVV10.", "zero_point_term_to_add_eV": {"r²SCAN+rVV10": 0.11}}, {"quantity": "reaction energy", "definition": "The energy of the products apart less that of the reactants apart. It's negative where the step releases energy. The surface after was relaxed from this path's end, and may not be in its lowest form.", "eV": {"r²SCAN+rVV10": -1.15, "HSE06-D3(BJ)": -0.89, "rev-vdW-DF2": -0.97, "RPBE": -1.34, "ωB97M-V on a cluster": -1.08}, "agreement": "The slab's 3 methods with dispersion agree on the sign, and span 0.26 eV, or 23% of r²SCAN+rVV10's value. RPBE, without dispersion, has the same sign as r²SCAN+rVV10.", "zero_point_term_to_add_eV": {"r²SCAN+rVV10": -0.01}}, {"quantity": "reaction energy before anything leaves", "definition": "The energy of the path's end less that of the reactants apart.", "eV": {"r²SCAN+rVV10": -1.41, "HSE06-D3(BJ)": -1.2, "rev-vdW-DF2": -1.19, "RPBE": -1.14, "ωB97M-V on a cluster": -1.37}, "agreement": "The slab's 3 methods with dispersion agree on the sign, and span 0.22 eV, or 16% of r²SCAN+rVV10's value. RPBE, without dispersion, has the same sign as r²SCAN+rVV10.", "zero_point_term_to_add_eV": {"r²SCAN+rVV10": 0.01}}, {"quantity": "desorption energy of what leaves", "definition": "The energy of the products apart less that of the path's end. It includes the surface's relaxation afterwards, and no barrier to it was searched for.", "eV": {"r²SCAN+rVV10": 0.26, "HSE06-D3(BJ)": 0.3, "rev-vdW-DF2": 0.23, "RPBE": -0.2, "ωB97M-V on a cluster": 0.29}, "agreement": "The slab's 3 methods with dispersion agree on the sign, and span 0.07 eV, or 27% of r²SCAN+rVV10's value. RPBE, without dispersion, has the opposite sign to r²SCAN+rVV10.", "zero_point_term_to_add_eV": {"r²SCAN+rVV10": -0.01}}], "notes": ["A separate search over sites and conformers found no product of this equation alone that lies more than 0.05 eV below this path's."], "states": {"about": "All of these are r²SCAN+rVV10's, unless a key names another method. An atom's number is its place in the cell, and a bonded neighbour is any atom within about 1.3 times the sum of the covalent radii, which at a saddle can be a mere contact. Energies count from the surface before the step, with any arriving gas far away. An imaginary wavenumber is from DFT's curvature along a direction that the optimiser's model gave, so its size is roughly a lower limit. Stiff vibrations are the harmonic ones above 1300 cm⁻¹, of the atoms around the reacting bonds alone. A slab's gap and edges are those of the whole thin slab at its k-points, surface states and underside included, so they aren't the material's own. Those points omit Γ, so they can overstate even the slab's gap, and serve only to compare states. Where a molecule has no bound empty level, its LUMO is a state of its box. The dipole is the whole cell's, and is positive where its positive end is on top. Bader's charges are left out where their basins were doubtful, and on a slab with covalent bonds between like atoms, where their signs can mislead. Hirshfeld's are on another scale, and are usually several times smaller. ", "in_order": [{"state": "the surface before the step", "is": "a minimum", "lengths_Å": {"Si72–Ge46": 2.37}, "stiff_vibrations_per_cm": [3754, 3813, 3823], "bonded_neighbours_Å": {"Ge46": "Si72 2.37, Ge40 2.44, Ge39 2.44, Ge37 2.44", "Si72": "O73 1.63, O75 1.63, O77 1.64, Ge46 2.37"}, "hirshfeld_charges_e": {"Ge46": -0.01, "Si72": 0.43}, "gap_eV": {"r²SCAN+rVV10": 1.49, "HSE06-D3(BJ)": 1.82}, "band_edges_from_the_vacuum_eV": {"r²SCAN+rVV10": {"highest_filled": -4.57, "lowest_empty": -3.09}, "HSE06-D3(BJ)": {"highest_filled": -4.78, "lowest_empty": -2.96}}, "dipole_e_Å": 0.08}, {"state": "the arriving gas", "is": "a molecule of HF", "lengths_Å": {"F79–H80": 0.92}, "stiff_vibrations_per_cm": [4055], "bonded_neighbours_Å": {"F79": "H80 0.92", "H80": "F79 0.92"}, "hirshfeld_charges_e": {"F79": -0.22, "H80": 0.22}, "homo_lumo_gap_eV": {"r²SCAN+rVV10": 9.72, "HSE06-D3(BJ)": 10.73}}, {"state": "the adsorbed complex", "is": "a minimum off the path, the lowest that was found with the gas whole, which may lie at another site", "energy_eV": -0.54, "lengths_Å": {"F79–H80": 0.95, "H80–O77": 1.65, "F79–H76": 1.98}, "stiff_vibrations_per_cm": [3368, 3687, 3715, 3807], "bonded_neighbours_Å": {"H76": "O75 0.97", "O77": "H78 0.97, Si72 1.67", "F79": "H80 0.95", "H80": "F79 0.95"}, "hirshfeld_charges_e": {"H76": 0.14, "O77": -0.25, "F79": -0.21, "H80": 0.13}, "gap_eV": {"r²SCAN+rVV10": 1.49, "HSE06-D3(BJ)": 1.82}, "dipole_e_Å": -0.03}, {"state": "the path's start", "is": "a minimum", "energy_eV": -0.31, "lengths_Å": {"Si72–F79": 3.33, "Ge46–H80": 4.2, "F79–H80": 0.95, "Si72–Ge46": 2.38}}, {"state": "the saddle", "is": "a saddle", "energy_eV": 0.96, "lengths_Å": {"Si72–F79": 2.09, "Ge46–H80": 1.79, "F79–H80": 1.27, "Si72–Ge46": 2.72}, "angles_deg": {"H80–F79–Si72": 58, "Ge46–Si72–F79": 78, "F79–H80–Ge46": 175, "Si72–Ge46–H80": 40}, "imaginary_wavenumber_per_cm": 852, "stiff_vibrations_per_cm": [1399, 3717, 3819, 3824], "bonded_neighbours_Å": {"Ge46": "H80 1.79, Ge39 2.44, Ge37 2.44, Ge40 2.45, Si72 2.72", "Si72": "O75 1.62, O73 1.63, O77 1.64, H80 1.78, F79 2.09, Ge46 2.72", "F79": "H80 1.27, Si72 2.09", "H80": "F79 1.27, Si72 1.78, Ge46 1.79"}, "hirshfeld_charges_e": {"Ge46": 0.03, "Si72": 0.48, "F79": -0.21, "H80": 0.01}, "gap_eV": {"r²SCAN+rVV10": 1.49, "HSE06-D3(BJ)": 1.83}, "dipole_e_Å": -0.13}, {"state": "the path's end", "is": "a minimum", "energy_eV": -1.41, "lengths_Å": {"Si72–F79": 1.6, "Ge46–H80": 1.54, "F79–H80": 2.85, "Si72–Ge46": 4.27}, "stiff_vibrations_per_cm": [2044, 3828, 3832, 3854], "bonded_neighbours_Å": {"Ge46": "H80 1.54, Ge37 2.44, Ge40 2.44, Ge39 2.44", "Si72": "F79 1.60, O75 1.62, O73 1.62, O77 1.62", "F79": "Si72 1.60", "H80": "Ge46 1.54"}, "hirshfeld_charges_e": {"Ge46": 0.06, "Si72": 0.57, "F79": -0.19, "H80": -0.07}, "gap_eV": {"r²SCAN+rVV10": 1.48, "HSE06-D3(BJ)": 1.82}, "dipole_e_Å": -0.06}, {"state": "the surface after the step", "is": "a minimum", "lengths_Å": {"Ge46–H80": 1.54}, "stiff_vibrations_per_cm": [2037], "bonded_neighbours_Å": {"Ge46": "H80 1.54, Ge40 2.44, Ge39 2.44, Ge37 2.44", "H80": "Ge46 1.54"}, "hirshfeld_charges_e": {"Ge46": 0.05, "H80": -0.06}, "gap_eV": {"r²SCAN+rVV10": 1.49, "HSE06-D3(BJ)": 1.82}, "band_edges_from_the_vacuum_eV": {"r²SCAN+rVV10": {"highest_filled": -4.69, "lowest_empty": -3.2}, "HSE06-D3(BJ)": {"highest_filled": -4.87, "lowest_empty": -3.05}}, "dipole_e_Å": 0.0}, {"state": "the leaving gas", "is": "a molecule of SiH₃O₃F", "lengths_Å": {"Si72–F79": 1.59}, "stiff_vibrations_per_cm": [3862, 3864, 3865], "bonded_neighbours_Å": {"Si72": "F79 1.59, O73 1.62, O77 1.62, O75 1.62", "F79": "Si72 1.59"}, "hirshfeld_charges_e": {"Si72": 0.58, "F79": -0.22}, "homo_lumo_gap_eV": {"r²SCAN+rVV10": 7.74, "HSE06-D3(BJ)": 8.5}}]}, "structures": {"about": "Positions in Å of the reacting groups and the atoms that hold them, with the vacuum along +z. The minima and saddles are r²SCAN+rVV10's. The slab is periodic in its plane, so two bonded atoms may be printed a cell apart.", "the path's start": "Ge37 2.01 8.08 14.07; Ge39 4.02 4.64 14.05; Ge40 5.99 8.05 14.08; Ge46 3.99 6.93 14.92; Si72 3.93 6.78 17.30; O73 5.30 6.07 17.82; H74 6.10 6.60 17.80; O75 3.66 8.25 17.95; H76 4.43 8.66 18.35; O77 2.65 5.87 17.71; H78 2.57 4.98 17.34; F79 6.51 8.77 17.97; H80 6.43 9.40 17.28", "the saddle": "Ge37 1.99 8.09 14.10; Ge39 4.01 4.60 14.09; Ge40 6.02 8.08 14.02; Ge46 4.01 6.93 14.84; Si72 3.56 6.70 17.51; O73 4.38 5.55 18.31; H74 5.28 5.79 18.52; O75 2.95 8.06 18.15; H76 3.62 8.73 18.32; O77 2.18 5.92 17.09; H78 2.24 4.96 17.09; F79 5.39 7.72 17.45; H80 4.79 7.35 16.39", "the path's end": "Ge37 2.00 8.08 14.03; Ge39 4.00 4.62 14.10; Ge40 6.01 8.08 14.06; Ge46 4.00 6.94 14.83; Si72 5.02 5.50 18.71; O73 5.65 4.73 19.99; H74 6.31 5.18 20.52; O75 4.41 6.93 19.17; H76 4.05 7.50 18.49; O77 3.87 4.59 18.04; H78 4.11 3.71 17.73; F79 6.18 5.76 17.64; H80 3.95 7.00 16.37"}, "run_times": ["relaxations with the learned potential PET-MAD and D3(BJ) (78 atoms): 121 s on 8 vCPUs (AMD EPYC).", "search for the step's paths with the learned potential PET-MAD and D3(BJ) (80 atoms): 1,909 s on 16 vCPUs (Intel Xeon).", "starts for a second search with the learned potential PET-MAD and D3(BJ) (80 atoms): 328 s on 8 vCPUs (AMD EPYC).", "searches for saddles and their ends with a learned potential, and not DFT (80 atoms): 47 s on one shared H100.", "single points on a second search's paths with the learned potential PET-MAD and D3(BJ) (80 atoms): 54 s on 4 vCPUs (AMD EPYC).", "search for the lowest product with the learned potential PET-MAD and D3(BJ) (80 atoms): 105 s on 16 vCPUs (Intel Xeon).", "first guesses at the step's saddles with the learned potential PET-MAD and D3(BJ) (80 atoms): 332 s on 16 vCPUs (AMD EPYC).", "relaxations with a learned potential, and not DFT (72 atoms): 8 s on one shared H100.", "checks of the proposed structures with the learned potential PET-MAD and D3(BJ) (80 atoms): 58 s on 8 vCPUs (Intel Xeon).", "single points of a molecule or a capped cluster in HSE06-D3(BJ), ωB97M-V, r²SCAN+rVV10, in a triple-zeta basis, in PySCF, 4 runs (20 to 22 atoms): 153 to 190 s each on 16 vCPUs (AMD EPYC, Intel Xeon).", "single points of a molecule or a capped cluster in HSE06-D3(BJ), ωB97M-V, r²SCAN+rVV10, in a triple-zeta basis, in PySCF, 3 runs (2 to 14 atoms): 10 to 102 s each on 8 vCPUs (AMD EPYC, Intel Xeon)."]}